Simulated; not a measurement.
{"formula": "Sr2YIrO6", "space_group": "P2_1/c", "property": "magnetic ground state among collinear orders", "method": {"name": "r²SCAN", "program": "dft", "known_error": "On oxides and halides that come out as metals without a U in our tests, it told rightly whether a magnet has a net moment or is an antiferromagnet in 25 of 44, and gave moments to 32 of 38 that have no magnetic order. Its competing phases and elements may have used one too. Put on one zero, their energies agreed within 0.13 meV per atom in nine of ten, but about one magnetic run in fifty ended in another state."}, "notes": ["The moments are spins alone, and a site's is that within a sphere whose radius is about 0.4 of its atom's shortest bond. That holds only a third to three quarters of a 4d or 5d ion's spin.", "A label such as O1 counts that element's sites, in the structure's order.", "The values with spin–orbit coupling rest on a further run, with no atom moved and the spins started along c. All the others leave it out.", "Without a U, r²SCAN can turn an insulating oxide or halide with moments into a metal.", "The magnetic orders were compared without spin–orbit coupling, which is strong on Ir, and can change which is lowest.", "r²SCAN can give a metal moments that are too large, or that the real one lacks, and can choose the wrong order."], "caution": "Some of these results are doubtful; see the notes after them.", "values": {"magnetic_order": "ferromagnetic", "kind_of_order_is_decided_in_this_method": true, "net_moment_μB_per_formula_unit": 2.0, "magnetisation_T": 0.17, "site_moments_μB": {"Ir": 0.86, "O1": 0.12, "O2": 0.12, "O3": 0.11}, "spin_polarisation_at_fermi_level_percent": -100, "whole_band_gap_of_the_insulating_spin_eV": 3.34, "with_spin_orbit": {"sizes_of_spin_moments_μB": {"Ir": 0.75}, "net_spin_moment_μB_per_formula_unit": 1.75}, "without_it_on_the_same_k_points": {"sizes_of_spin_moments_μB": {"Ir": 0.86}, "net_spin_moment_μB_per_formula_unit": 2.0}, "list_of_orders": [{"order": "parallel spins", "energy_meV_per_magnetic_atom": 0}, {"order": "spins opposed in 1/6 of the Ir–Ir pairs at 5.78 Å and 1/3 at 5.80 Å", "energy_meV_per_magnetic_atom": 18.0}, {"order": "spins opposed in 1/3 of the Ir–Ir pairs at 5.78 Å and 1/3 at 5.80 Å", "energy_meV_per_magnetic_atom": 29}, {"order": "spins opposed in 1/3 of the Ir–Ir pairs at 5.78 Å and 2/3 at 5.80 Å", "energy_meV_per_magnetic_atom": 32}, {"order": "spins opposed in all of the Ir–Ir pairs at 5.78 Å and none at 5.80 Å", "energy_meV_per_magnetic_atom": 36}]}, "structure": {"cell": {"a": 5.783, "b": 5.803, "c": 9.982, "beta": 124.95}, "sites": [["Sr", "4e", 0.2588, 0.0331, 0.7515], ["Y", "2a", 0, 0, 0], ["Ir", "2d", 0.5, 0, 0.5], ["O", "4e", 0.1959, 0.0145, 0.2657], ["O", "4e", 0.2674, 0.701, 0.0359], ["O", "4e", 0.3391, 0.2294, 0.0379]], "relaxed_in": "r²SCAN", "starting_structure": "a calculated one from the Materials Project"}, "measured": ["Measurements find no magnetic order, down to 0.43 K, by magnetometry and heat capacity, on single crystals (Corredor et al., arXiv:1606.05104, 2016)."], "ground_state": {"method": "r²SCAN", "program": "dft", "energy_above_hull_meV_per_atom": 0}, "notes_on_the_results": {"notes": ["By their coarse meshes of k-points, the list's energies can be several meV off.", "The polarisation is averaged over about 0.1 eV, and is negative since it favours the minority spin.", "This is the lowest state found from ten collinear starts. The list's distances and energies, per Ir, are from rougher runs with fewer k-points, on the structure relaxed from parallel spins. With the two compared states relaxed and with the full k-points, the best other state (spins opposed in 2/3 of the pairs at 5.78 Å and 2/3 at 5.80 Å) lies 11.5 meV per Ir higher. The gap depends on the magnetic order: on the k-points of the final runs in r²SCAN, an order with opposed spins at +11.5 meV per Ir has a gap of about 0.3 eV, where the given order has none. The list leaves out further states, from +33 up.", "It is a half-metal, with its gap in the majority spin.", "Spin–orbit coupling takes the ground state's density of states at the Fermi level from 0.32 to 0.23 per eV per atom.", "By the formula's charges, its Ir has four 5d electrons, and in an octahedron spin–orbit coupling usually leaves such an ion with no moment (J = 0). So the real crystal may well have no moments on Ir, and no order of them. In our tests K₂OsBr₆ and Ba₂YIrO₆ kept their moments even with the coupling, though both are really non-magnetic (Warzanowski et al., doi:10.1103/PhysRevB.108.125120, 2023; and Hammerath et al., arXiv:1707.06027, 2017)."]}}